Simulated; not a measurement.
{"material": "amorphous SiO₂/largely crystalline HfO₂ with an oxide layer of 50% Rb and 50% Zr", "family": "dipole layers between amorphous silica and largely crystalline hafnia", "design": {"dopant": "Rb", "codopant": "Zr", "share": 50}, "added_cations_1e14_per_cm2": {"Rb": 3.63, "Zr": 3.63}, "method": "Learned potentials made this structure. NEP89 quenched the two films, and PET-MAD relaxed them, and then, with every mass set to 25 u, melted the middle of the stack at 5000 K, held it at 3200 K for 4.5 ps, cooled it to 1400 K in 9 ps and then to 100 K, and relaxed it. r²SCAN at 500 eV (PAW, Γ point, dipole correction) then relaxed it for up to 12 steps, towards 0.12 eV/Å. Atoms tagged 0 stayed where the potentials put them, and those tagged 2 moved as one body. The undoped stacks' and crystalline oxides' values were calculated beforehand in the DFT code, with the same PAW files. A threshold shift is the vacuum step of a blank, which is the same stack with a layer of HfO₂, less this stack's.", "check_against_measurements": "This method missed its check: for six elements, differences between mean shifts were 0.32 V off, where 0.25 was allowed and predicting no change gives 0.44. That supports a large change's direction, and not its size. The other quantities are unchecked. No measured shift was compared for Rb. No measured shift was compared for Zr.", "limits": "There is no silicon channel, gate metal or fixed charge, and the layer was put at the interface by hand. The potentials have no explicit long-range electrostatics. PET-MAD's energies favour large dipoles more than r²SCAN's do, so it probably exaggerates differences between layers. The slab's free faces can set its gap. The melt's height is fixed by an assumed volume for each oxide, which the added thickness mostly repeats.", "note": "This is one small glass. Its step scatters from glass to glass by 0.6 to 1.2 V, depending on the layer, so only the mean of many is a prediction. A state's shares are as the DFT code divides it among the atoms, and another division would give other shares.", "zero_of_the_shifts": "The blank only adds HfO₂ to HfO₂, which should shift nothing, yet its vacuum step lies 0.26 ± 0.05 V from that of the stack with no layer, for an unknown cause. So the zero of these shifts is unsure by about that much, and those from the blank were mostly more negative than the measured ones.", "threshold_shift_of_all_cells_V": {"mean": -1.13, "standard_error": 0.084, "cells": 127, "mean_from_the_stack_with_no_layer": -0.869}, "r2SCAN": {"vacuum_step_hafnia_less_silica_eV": -0.268, "slab_gap_eV": 3.691, "highest_filled_state_shares": {"Si": 0.0, "O": 0.95, "Hf": 0.05, "Zr": 0.0, "Rb": 0.0}, "lowest_empty_state_shares": {"Si": 0.26, "O": 0.6, "Hf": 0.04, "Zr": 0.01, "Rb": 0.09}, "threshold_shift_V": -1.26, "largest_force_left_eV_per_angstrom": 0.095, "dopants": {"Rb": {"effective_coordination_number": 7.3, "oxygen_bond_angstrom": 3.041, "share_of_its_oxygens_on_Si": 0.52, "share_of_its_oxygens_on_Hf": 0.48}, "Zr": {"effective_coordination_number": 5.52, "oxygen_bond_angstrom": 2.094, "share_of_its_oxygens_on_Si": 0.1, "share_of_its_oxygens_on_Hf": 0.86}}, "Si_O_Si_bridges": 47, "oxygens_on_one_Si": 3, "O_O_bonds": 0}, "structure_from_the_learned_potentials": {"cell_angstrom": [10.5, 10.5, 29.0], "elements": "Si O O O O O O O O O Si O Si O O Si Si Si O O O O Si O O O O O Si O O Si O O O Si Si O O O O O O O O Si O Si O O Si Si Si O Si Si Si Si O O Si O O Si O O O Si O O Si O O O Hf Hf Hf O O Hf Hf O O O O Hf O O O Hf O O Hf O O O Hf O O Hf Hf Hf O Hf O O O O Hf O Hf O O O Hf Hf O O O O Hf O Hf O Hf O O O O Hf O O O O O O O Hf O O O O Hf Hf Zr Rb O O Rb Zr Rb O O O O Zr O Zr Rb O O O", "tags": "101111111000101100001001001001001111110001001000101111111000110011000111211211111111222211121212121221211221222221112122212122121222112111211222111111111111111111", "positions_angstrom": [[7.526, 4.424, 12.613], [1.604, 3.578, 8.467], [8.861, 1.787, 9.307], [10.362, 2.843, 10.862], [7.52, 5.937, 11.982], [8.392, 9.666, 9.597], [8.109, 0.78, 11.55], [4.199, 4.22, 10.846], [5.955, 9.649, 10.458], [5.848, 6.997, 8.83], [1.526, 3.075, 6.934], [8.261, 9.441, 5.202], [8.855, 2.175, 10.857], [1.726, 1.472, 6.868], [9.944, 7.0, 11.713], [0.911, 7.722, 11.508], [8.939, 3.014, 5.849], [4.393, 4.19, 6.876], [9.164, 0.213, 7.326], [5.529, 4.785, 5.817], [4.458, 1.099, 10.443], [5.599, 0.946, 6.031], [9.341, 0.075, 5.708], [0.851, 9.053, 12.465], [7.541, 5.536, 7.387], [2.897, 3.779, 6.27], [4.014, 2.351, 12.701], [0.413, 10.182, 5.446], [8.28, 0.438, 8.646], [2.014, 6.725, 12.078], [4.138, 5.215, 8.108], [7.196, 8.347, 5.835], [1.674, 4.642, 10.812], [7.822, 8.508, 11.823], [1.08, 8.051, 9.916], [1.896, 9.762, 13.533], [2.218, 8.647, 8.914], [5.99, 4.046, 13.01], [1.435, 9.415, 7.686], [3.192, 10.084, 5.798], [8.231, 4.339, 5.145], [1.225, 0.336, 14.529], [5.116, 2.912, 7.571], [6.744, 0.899, 8.361], [8.32, 6.844, 9.642], [7.1, 5.345, 5.827], [7.702, 2.66, 6.872], [7.386, 6.855, 8.331], [3.194, 9.451, 9.97], [7.171, 6.848, 5.147], [1.316, 3.241, 10.104], [4.282, 6.581, 8.901], [3.344, 1.34, 11.601], [7.958, 3.36, 11.466], [4.615, 10.198, 9.656], [8.409, 7.064, 11.238], [7.511, 9.843, 10.946], [1.708, 10.411, 6.43], [7.702, 8.119, 7.364], [9.097, 1.572, 5.057], [4.515, 3.865, 12.367], [3.488, 5.008, 12.954], [4.488, 10.1, 8.027], [6.295, 1.896, 7.169], [3.213, 7.588, 8.179], [2.993, 0.061, 12.561], [5.653, 8.899, 5.852], [4.717, 10.113, 6.418], [10.487, 3.394, 6.36], [2.132, 1.99, 10.755], [2.983, 5.496, 11.379], [3.816, 6.583, 10.442], [4.717, 6.012, 23.943], [1.039, 6.336, 20.108], [2.751, 4.379, 16.699], [6.156, 9.515, 22.416], [10.367, 9.325, 18.65], [2.624, 2.795, 15.497], [3.682, 6.011, 20.331], [0.155, 6.065, 18.116], [2.576, 7.653, 19.853], [8.772, 1.833, 18.784], [3.265, 10.265, 16.808], [10.324, 2.178, 16.625], [2.276, 6.014, 23.892], [0.906, 2.514, 22.411], [9.968, 9.514, 23.943], [5.041, 0.765, 22.125], [6.821, 6.004, 20.275], [7.313, 0.687, 19.809], [9.502, 4.389, 19.142], [10.29, 7.764, 22.128], [8.526, 1.131, 16.923], [5.042, 7.763, 22.13], [2.397, 2.353, 18.021], [10.292, 4.265, 22.127], [2.835, 7.681, 16.28], [2.276, 2.514, 23.884], [6.253, 9.497, 20.26], [8.822, 4.263, 23.52], [6.159, 2.514, 22.421], [3.05, 4.202, 19.865], [9.968, 6.014, 23.943], [7.581, 4.245, 19.696], [1.165, 9.396, 20.302], [5.042, 4.263, 22.129], [2.317, 0.762, 21.929], [8.766, 9.734, 19.816], [0.907, 6.015, 22.417], [2.276, 9.518, 23.889], [3.569, 4.262, 23.517], [7.527, 2.517, 23.899], [7.57, 4.26, 21.936], [1.496, 6.016, 16.373], [5.439, 6.172, 17.276], [0.222, 2.758, 18.589], [7.569, 0.769, 21.936], [3.794, 2.399, 20.215], [7.568, 7.764, 21.935], [4.717, 9.513, 23.94], [3.57, 0.762, 23.514], [1.076, 2.449, 20.342], [6.156, 6.013, 22.419], [6.878, 4.66, 17.865], [3.571, 7.762, 23.518], [7.526, 9.517, 23.889], [6.396, 7.784, 18.192], [2.319, 4.266, 21.93], [3.788, 7.468, 18.154], [8.821, 7.763, 23.519], [9.97, 2.512, 23.94], [10.29, 0.763, 22.125], [3.651, 9.715, 19.468], [1.461, 4.471, 18.381], [4.717, 2.511, 23.943], [6.608, 2.549, 20.258], [1.276, 7.971, 17.918], [2.544, 0.901, 19.779], [7.527, 6.015, 23.892], [0.886, 0.578, 18.377], [9.272, 7.44, 18.75], [2.319, 7.764, 21.934], [0.906, 9.514, 22.415], [8.822, 0.763, 23.519], [1.814, 1.128, 16.385], [0.722, 3.881, 13.613], [4.176, 4.592, 18.087], [9.429, 9.866, 16.869], [5.167, 1.236, 14.947], [7.589, 7.885, 19.791], [5.164, 7.302, 13.523], [7.539, 2.439, 15.844], [6.593, 5.931, 15.636], [3.894, 5.906, 15.888], [4.867, 8.302, 16.163], [4.965, 9.361, 17.906], [9.47, 5.401, 16.605], [7.882, 4.486, 15.944], [9.538, 7.779, 14.832], [2.48, 8.56, 14.473], [8.457, 4.424, 13.903], [6.638, 0.321, 17.854]]}, "structure_after_r2SCAN": {"cell_angstrom": [10.5, 10.5, 29.0], "elements": "Si O O O O O O O O O Si O Si O O Si Si Si O O O O Si O O O O O Si O O Si O O O Si Si O O O O O O O O Si O Si O O Si Si Si O Si Si Si Si O O Si O O Si O O O Si O O Si O O O Hf Hf Hf O O Hf Hf O O O O Hf O O O Hf O O Hf O O O Hf O O Hf Hf Hf O Hf O O O O Hf O Hf O O O Hf Hf O O O O Hf O Hf O Hf O O O O Hf O O O O O O O Hf O O O O Hf Hf Zr Rb O O Rb Zr Rb O O O O Zr O Zr Rb O O O", "tags": "101111111000101100001001001001001111110001001000101111111000110011000111211211111111222211121212121221211221222221112122212122121222112111211222111111111111111111", "positions_angstrom": [[7.54, 4.5, 12.496], [1.604, 3.578, 8.467], [8.891, 1.778, 9.293], [10.342, 2.923, 10.848], [7.464, 6.003, 11.855], [8.361, 9.678, 9.604], [8.112, 0.833, 11.55], [4.226, 4.312, 10.798], [5.928, 9.706, 10.505], [5.848, 6.997, 8.83], [1.526, 3.075, 6.934], [8.261, 9.441, 5.202], [8.848, 2.231, 10.825], [1.726, 1.472, 6.868], [9.938, 7.084, 11.711], [0.912, 7.79, 11.493], [8.939, 3.014, 5.849], [4.393, 4.19, 6.876], [9.164, 0.213, 7.326], [5.529, 4.785, 5.817], [4.448, 1.187, 10.294], [5.599, 0.946, 6.031], [9.341, 0.075, 5.708], [0.88, 9.162, 12.386], [7.541, 5.536, 7.387], [2.897, 3.779, 6.27], [4.102, 2.414, 12.596], [0.413, 10.182, 5.446], [8.28, 0.438, 8.646], [2.007, 6.782, 12.057], [4.138, 5.215, 8.108], [7.196, 8.347, 5.835], [1.684, 4.711, 10.772], [7.816, 8.563, 11.823], [1.071, 8.062, 9.889], [1.973, 9.911, 13.391], [2.223, 8.645, 8.903], [6.023, 4.129, 12.971], [1.435, 9.415, 7.686], [3.192, 10.084, 5.798], [8.231, 4.339, 5.145], [1.347, 0.542, 14.343], [5.116, 2.912, 7.571], [6.744, 0.899, 8.361], [8.355, 6.902, 9.611], [7.1, 5.345, 5.827], [7.702, 2.66, 6.872], [7.386, 6.855, 8.331], [3.2, 9.45, 9.954], [7.171, 6.848, 5.147], [1.302, 3.303, 10.103], [4.278, 6.594, 8.882], [3.395, 1.438, 11.505], [7.891, 3.415, 11.328], [4.604, 10.222, 9.648], [8.413, 7.131, 11.211], [7.497, 9.898, 10.956], [1.708, 10.411, 6.43], [7.702, 8.119, 7.364], [9.097, 1.572, 5.057], [4.55, 3.951, 12.317], [3.513, 5.077, 12.908], [4.488, 10.1, 8.027], [6.295, 1.896, 7.169], [3.213, 7.593, 8.145], [3.083, 0.119, 12.393], [5.653, 8.899, 5.852], [4.717, 10.113, 6.418], [10.487, 3.394, 6.36], [2.127, 2.066, 10.742], [2.985, 5.564, 11.355], [3.804, 6.657, 10.417], [4.998, 6.353, 23.691], [1.332, 6.638, 19.868], [3.012, 4.638, 16.484], [6.437, 9.856, 22.164], [10.644, 9.642, 18.422], [2.9, 3.055, 15.254], [3.968, 6.361, 20.092], [0.413, 6.36, 17.883], [2.858, 7.989, 19.614], [9.045, 2.152, 18.536], [3.529, 10.582, 16.553], [10.581, 2.501, 16.374], [2.556, 6.355, 23.64], [1.186, 2.855, 22.159], [10.249, 9.855, 23.691], [5.322, 1.106, 21.873], [7.086, 6.339, 20.016], [7.581, 1.017, 19.555], [9.763, 4.713, 18.895], [10.571, 8.105, 21.876], [8.803, 1.435, 16.683], [5.323, 8.104, 21.878], [2.649, 2.678, 17.752], [10.572, 4.606, 21.875], [3.059, 7.937, 16.088], [2.556, 2.855, 23.632], [6.526, 9.824, 20.001], [9.102, 4.604, 23.268], [6.44, 2.855, 22.169], [3.3, 4.565, 19.642], [10.249, 6.354, 23.691], [7.85, 4.577, 19.468], [1.432, 9.728, 20.054], [5.322, 4.604, 21.877], [2.598, 1.103, 21.677], [9.034, 10.066, 19.557], [1.188, 6.356, 22.165], [2.556, 9.859, 23.638], [3.85, 4.602, 23.265], [7.807, 2.858, 23.647], [7.85, 4.6, 21.684], [1.749, 6.283, 16.179], [5.7, 6.486, 17.03], [0.485, 3.068, 18.34], [7.85, 1.11, 21.684], [4.055, 2.752, 19.96], [7.849, 8.105, 21.683], [4.997, 9.854, 23.688], [3.85, 1.103, 23.262], [1.344, 2.771, 20.088], [6.436, 6.354, 22.167], [7.121, 4.968, 17.636], [3.851, 8.103, 23.266], [7.807, 9.858, 23.638], [6.69, 8.101, 17.917], [2.6, 4.606, 21.678], [4.079, 7.797, 17.923], [9.102, 8.104, 23.267], [10.25, 2.853, 23.688], [10.571, 1.104, 21.873], [3.92, 10.053, 19.211], [1.725, 4.778, 18.161], [4.998, 2.852, 23.691], [6.89, 2.883, 20.008], [1.555, 8.276, 17.697], [2.827, 1.251, 19.538], [7.807, 6.356, 23.64], [1.168, 0.894, 18.122], [9.553, 7.762, 18.511], [2.6, 8.104, 21.682], [1.187, 9.855, 22.163], [9.103, 1.104, 23.267], [2.069, 1.408, 16.142], [0.79, 4.15, 13.626], [4.434, 4.909, 17.855], [9.707, 10.17, 16.64], [5.453, 1.488, 14.816], [7.857, 8.22, 19.537], [5.205, 7.466, 13.292], [7.771, 2.708, 15.623], [6.855, 6.224, 15.388], [4.147, 6.194, 15.672], [5.117, 8.6, 15.909], [5.235, 9.664, 17.65], [9.719, 5.684, 16.348], [8.112, 4.757, 15.761], [9.413, 8.124, 14.768], [2.622, 8.742, 14.3], [8.57, 4.541, 13.694], [6.912, 0.627, 17.601]]}, "run_times": ["melt and quench of 2 cells with the learned potential PET-MAD, 64 runs (162 atoms): 2,123 to 4,220 s each on 4 vCPUs (AMD EPYC, Intel Xeon).", "r²SCAN relaxation, 127 runs (162 atoms): 100 to 1,238 s each on 16 vCPUs (AMD EPYC, Intel Xeon).", "HSE06 single point, 4 runs (162 atoms): 411 to 592 s each on 16 vCPUs (AMD EPYC)."]}